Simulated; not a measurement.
{"formula": "NpAsS", "space_group": "P2_1/m", "property": "a calculation that gave no result", "of": {"calculation": "a slab", "settings": {"faces": 3, "most_electrons": 2100, "hybrid_electrons": 1200, "states": true, "thickness": 12, "hybrid": false}, "face": "(0 1 0)", "cut": "2 of 2"}, "method": {"name": "a slab, for the crystal as relaxed in r²SCAN", "program": "dft"}, "notes": ["The remaining notes are on the crystal's structure and ground state.", "A partly filled 5f shell has several states in r²SCAN, and a calculation can end in one that is up to 0.1 eV per atom above the lowest, with another gap and another ranking of the magnetic orders. In our tests, r²SCAN's volumes for metals with moments on uranium, plutonium or americium ran from 6% too small to 15% too large. An order of the 5f electrons can distort a crystal far more here than it really does: in our tests it strained a cubic one by 3.5%.", "The ground state's moments on neptunium are the spins alone, without the orbital moments that spin–orbit coupling brings. The real moments on neptunium, and their order, may be quite different, and in many such metals they vanish.", "DFT can miss strong correlation in the 5f bands of neptunium, so the real states at the Fermi level may be quite different.", "r²SCAN can give a metal moments that are too large, or that the real one lacks, and can choose the wrong order."], "caution": "The crystal's structure or ground state is in some doubt; see the notes after the results.", "structure": {"cell": {"a": 3.946, "b": 3.898, "c": 8.544, "beta": 90.72}, "sites": [["Np", "2e", 0.2397, 0.25, 0.29], ["As", "2e", 0.7108, 0.25, 0.005], ["S", "2e", 0.2545, 0.25, 0.6299]], "relaxed_in": "r²SCAN", "starting_structure": "a calculated one from the Materials Project"}, "ground_state": {"method": "r²SCAN", "program": "dft", "energy_above_hull_meV_per_atom": 0, "magnetic_order": "ferromagnetic", "kind_of_order_is_decided_in_this_method": false}, "notes_on_the_results": {"notes": ["The slab of (0 1 0) gave no values. A run needed more time or memory than it was given.", "The remaining notes are on the crystal's structure and ground state.", "The crystal's relaxation began in space group P4/nmm with 6 atoms in the primitive cell, and didn't keep that symmetry.", "The magnetic order is undecided, since the lowest states are too close to rank with confidence.", "Spin–orbit coupling takes the ground state's density of states at the Fermi level from 0.11 to 0.15 per eV per atom."]}, "run_times": {"this_calculation": ["The learned potential PET-OMat, first guess at the structure, which DFT may not use (12 atoms): 8 s on 4 vCPUs (AMD EPYC).", "The learned potential PET-OMat, screening and relaxations of candidate slabs, 3 runs (at most 96 atoms): from 44 s (1 face) to 2.4 min (13 faces) on 16 vCPUs, summing to 4.0 min.", "r²SCAN relaxation in a fixed cell, 2 runs (24 atoms, 50 k-points, spin-polarised, cell with vacuum): 12 min (5 steps) and 15 min (7 steps) on 16 vCPUs.", "r²SCAN relaxation in a fixed cell (36 atoms, 25 k-points, spin-polarised, cell with vacuum, 8 steps): 2.8 h on 32 vCPUs (Intel Xeon).", "r²SCAN single point, 4 runs (spin-polarised): from 6.8 min (12 atoms, 833 k-points) to 11 min (24 atoms, 98 k-points, cell with vacuum) on 16 vCPUs (Intel Xeon), summing to 35 min.", "r²SCAN single point, 2 runs (spin-polarised, cell with vacuum): 39 min (24 atoms, 98 k-points) and 91 min (36 atoms, 49 k-points) on 32 vCPUs (Intel Xeon).", "r²SCAN single point, with its SCF unconverged, 2 runs (spin-polarised, cell with vacuum): 15 min (24 atoms, 98 k-points) and 37 min (36 atoms, 49 k-points) on 16 vCPUs (Intel Xeon).", "r²SCAN relaxation in a fixed cell, with its SCF unconverged, 2 runs (36 atoms, 25 k-points, spin-polarised, cell with vacuum): 97 min (7 steps) and 2.3 h (3 steps) on 16 vCPUs (Intel Xeon).", "r²SCAN relaxation in a fixed cell, unfinished (36 atoms, 25 k-points, spin-polarised, cell with vacuum): 5.0 h on 32 vCPUs (Intel Xeon).", "Together these used 413 vCPU-hours."]}}